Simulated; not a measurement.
{"step": "Ti(NH3)Cl2* → Ti(NH2)Cl2* + H*", "face": "TiN(100)", "about": "Part of a network of reactions for the thermal atomic layer deposition of TiN on itself. The slab was cut from the crystal at rev-vdW-DF2's lattice (a = 4.230 Å), and is 6.4 Å thick, with its lowest 50% of atoms held and N and Ti outermost. In rev-vdW-DF2 it had the lowest surface energy of 6 endings with the film's own formula, of 6 low-index faces that aren't polar, each in its smallest cell. In rev-vdW-DF2's tests of this slab with Cl, CO and an adatom, a finer k-mesh than the energies' moved an energy of adsorption by up to 0.03 eV (1.4%), a wider cell (where the site was the same) by 0.010 eV (0.5%), and more held layers by 0.12 eV (6.2%), where the percentages are of those energies' mean size. Its low work function can bring the program's warning of density in the vacuum, but 7.5 Å more vacuum moved the energies of NH₃, NH₂ and Br by under 0.001 eV (0.1% of their binding). Vibrations are taken on a rigid slab, so by the reduced mass the stretch of a bond to one of its N, other than H's, can be a quarter or more too low.", "method": "Plane-wave PAW DFT in our DFT code. rev-vdW-DF2 made the structures and vibrations, from starts that learned potentials proposed, and r²SCAN+rVV10, optB88-vdW and RPBE are single points on those structures. optB88-vdW is close kin to rev-vdW-DF2, so their agreement shows little, and RPBE has no dispersion, so it binds large fragments too weakly. A star marks what is adsorbed. Each fragment is alone in its cell on a clean face, where a film that grows is crowded and rough. Energies are electronic, with no zero-point energy unless they say so. The slab is Ti48N48, with its lowest 48 atoms held, in a cell of 1.07 nm² by 25 Å, with a dipole correction. Its k-mesh is 2×2 shifted for structures and 3×3 for energies, which are extrapolated from a Gaussian smearing of 0.2 eV. Each energy had a search for lower electronic states. rev-vdW-DF2's also tested for a magnet, and the other methods have spin only where it found one. Wavenumbers are with the slab held still, so by the reduced mass the stretch of a bond to one of its atoms is too low, by up to about half where that atom is much the lighter. Reactants and products are each at their lowest found, and apart, from runs that aren't among those timed here. Atoms count as bonded within 1.22 times the sum of their covalent radii plus 0.1 Å, and hollows of different stacking aren't told apart.", "search": "The learned potential PET-MAD began 18 scans and 40 guesses with the bonds half made, and refined the lowest, which it also tried at 24 other places. Another learned potential climbed from 32 copies of the lowest tops. DFT tried 2 of the lowest paths, and a lower one may exist. Moves between sites and conformers are taken to be faster than the step. One calculator jumped between all these structures, which is the likely cause of any warning on its trajectory's energy.", "known_errors": ["Against 15 barriers of small molecules on Ru, Rh, Ir and NiAl, derived from measurements (three are those of functionals that match molecular beams, one of them RPBE), the mean absolute error was 0.41 eV (46% of the mean size) in rev-vdW-DF2, 0.50 (55%) in r²SCAN+rVV10, 0.35 (39%) in optB88-vdW and 0.16 (18%) in RPBE. On average rev-vdW-DF2 put the 7 from the gas 0.56 eV (77%) too low, the 5 splittings on the surface 0.29 eV (31%) too low and the 3 recombinations 0.28 eV (22%) too high. In rev-vdW-DF2, 29 differences between them of over 0.2 eV (0.87 on average) were 58% off, and 86% had the right sign. So rev-vdW-DF2 missed our pass mark (0.2 eV and 25%, with differences under 50% off and 85% right in sign). RPBE met it. Trends between faces are barely tested. No measured case had a halogen, a precursor or a large ligand, or was on Mo or a silicide.", "In all 26 whole reactions that were checked against tabulated enthalpies (of metal halides, carbonyls and RuO₄), all four methods put the way from the gaseous precursor to the film too far uphill, by a mean 1.6 to 1.9 eV a molecule (47% to 57% of the mean size). Their spread doesn't show this error, and how it's shared among the steps is unknown.", "A random 162 steps were searched again on PET-MAD alone, about three times as hard and from another seed. In rev-vdW-DF2 its top was over 0.1 eV lower (about 14% of a typical barrier) in 24, and that much higher in 11. Only 10 of the lower ones were converged saddles that lead to the products, and those were at most 0.5 eV lower.", "As a test of the program alone, VASP made r²SCAN+rVV10 single points on the same structures for 1099 steps of smaller fragments without spin. Its barriers differed from our DFT code's by a mean 0.004 eV (0.6% of their mean size), and by at most 0.03."], "outcome": "The top is a saddle that was converged on DFT's forces, with a negative curvature along its mode. DFT relaxations from its two sides gave the structures before and after it. Those could stop at 0.05 eV/Å, so either may be a shelf and no true minimum.", "top_above_the_reactants_eV": {"rev-vdW-DF2": 0.67, "r²SCAN+rVV10": 0.69, "optB88-vdW": 0.74, "RPBE": 0.92, "range": "0.25 eV, 33% of their mean size (0.07 eV without RPBE)"}, "reaction_energy_eV": {"rev-vdW-DF2": -0.33, "r²SCAN+rVV10": -0.46, "optB88-vdW": -0.4, "RPBE": -0.16, "range": "0.30 eV, 89% of their mean size (0.13 eV without RPBE)", "signs": "agree"}, "rates": {"about": "By transition-state theory, at kT/h over the highest in free energy of the top and the two sides, with no tunnelling, diffusion or count of equivalent paths. Where two fragments meet, a constant is per site, and is to be multiplied by both coverages. The adsorbate's atoms vibrate harmonically on a rigid slab, with imaginary modes and those under 50 cm⁻¹ raised to that, which understates the entropy of what is loosely bound.", "°C": [200, 300, 400], "forward": {"rev-vdW-DF2_zero_point_change_to_the_top_eV": -0.15, "rev-vdW-DF2_prefactor_over_the_top_at_300_°C_per_s": "1.0e+12", "log10_rate_constant_per_s": {"rev-vdW-DF2": [6.5, 7.4, 8.1], "r²SCAN+rVV10": [6.2, 7.3, 8.0], "optB88-vdW": [5.8, 6.8, 7.6], "RPBE": [3.8, 5.2, 6.2], "range": [2.7, 2.2, 1.9], "range_without_RPBE": [0.7, 0.6, 0.5]}}, "backward": {"rev-vdW-DF2_zero_point_change_to_the_top_eV": 0.03, "rev-vdW-DF2_prefactor_over_the_top_at_300_°C_per_s": "4.5e+12", "log10_rate_constant_per_s": {"rev-vdW-DF2": [1.7, 3.6, 5.0], "r²SCAN+rVV10": [0.1, 2.3, 3.8], "optB88-vdW": [0.2, 2.4, 3.9], "RPBE": [0.8, 2.9, 4.3], "range": [1.6, 1.3, 1.2], "range_without_RPBE": [1.6, 1.3, 1.2]}}}, "in_rev-vdW-DF2": {"apart": {"Ti(NH3)Cl2*": "Ti to 1 N and 4 Ti; Cl to 1 Ti (×2)", "Ti(NH2)Cl2*": "Ti to 1 N and 4 Ti; Cl to 1 Ti (×2); N to 1 Ti", "H*": "H to 1 Ti"}, "along_the_path": {"before": {"eV_against_the_top_on_the_structures_mesh": -0.63, "parting_N4–H6_Å": 1.02, "bonded": "Ti to 1 N and 4 Ti; Cl to 1 Ti (×2)"}, "top": {"eV_against_the_top_on_the_structures_mesh": 0.0, "parting_N4–H6_Å": 1.34, "bonded": "Ti to 1 N and 4 Ti; Cl to 1 Ti (×2); N to 1 Ti; H to 1 N and 1 Ti"}, "after": {"eV_against_the_top_on_the_structures_mesh": -0.52, "parting_N4–H6_Å": 2.29, "bonded": "Ti to 1 N and 4 Ti; Cl to 1 Ti (×2); N to 1 Ti; H to 1 N"}}, "at_the_top": {"bonds_to_the_slab_Å": {"Ti1–N(s)": [1.94], "Ti1–Ti(s)": [2.6, 3.0, 3.0, 3.39], "Cl2–Ti(s)": [2.67], "Cl3–Ti(s)": [2.67], "N4–Ti(s)": [2.32], "H6–N(s)": [1.35], "H6–Ti(s)": [1.98]}, "own_bonds_Å": {"Ti1–Cl2": 2.33, "Ti1–Cl3": 2.33, "Ti1–N4": 2.17, "N4–H5": 1.03, "N4–H6": 1.34, "N4–H7": 1.03}, "bader_charge_e": 0.05, "bader_charges_e": {"Ti1": 1.55, "Cl2": -0.7, "Cl3": -0.7, "N4": -1.22, "H5": 0.35, "H6": 0.41, "H7": 0.35}, "work_function_eV": {"clean": 3.17, "with_it": 3.38}, "d_band_centre_of_the_bonded_atoms_when_clean_eV": 0.79, "moment_of_the_cell_μB": 0.2, "largest_move_of_a_slab_atom_Å": 0.12, "wavenumbers_cm-1": "1333i 71 79 89 126 129 139 143 246 339 378 398 428 507 668 758 1299 1461 1539 3299 3385", "structure_Å": "Ti1 0.00 0.00 1.92; Cl2 2.23 -0.03 2.60; Cl3 -2.04 -0.89 2.60; N4 -0.43 2.11 2.18; H5 0.33 2.51 2.74; H6 -0.62 3.06 1.24; H7 -1.30 2.18 2.72; Ti(s) -0.33 1.63 -0.09; Ti(s) -2.06 -0.92 -0.07; Ti(s) 0.51 -2.64 -0.15; Ti(s) 2.25 -0.06 -0.07; N(s) 0.09 -0.49 0.04; N(s) -0.74 3.72 0.07"}}, "run_times": ["a search for a fragment's poses with the learned potential PET-MAD (103 atoms): 315 s on 16 vCPUs (AMD EPYC).", "a search for a step's saddles with the learned potential PET-MAD (103 atoms): 511 s on 16 vCPUs (AMD EPYC).", "rev-vdW-DF2 search for a saddle and its ends in our DFT code, with the learned potential PET-MAD choosing the steps (103 atoms): 3,066 s on 16 vCPUs (Intel Xeon).", "rev-vdW-DF2 relaxation of a slab in our DFT code (96 atoms): 72 s on 16 vCPUs (Intel Xeon).", "rev-vdW-DF2 single point on a slab in our DFT code, with a search for lower electronic states, 2 runs (96 atoms): 53 to 339 s each on 16 vCPUs (AMD EPYC, Intel Xeon).", "r²SCAN+rVV10 single point on a slab in our DFT code, with a search for lower electronic states (96 atoms): 141 s on 16 vCPUs (AMD EPYC).", "optB88-vdW single point on a slab in our DFT code, with a search for lower electronic states (96 atoms): 53 s on 16 vCPUs (AMD EPYC).", "RPBE single point on a slab in our DFT code, with a search for lower electronic states (96 atoms): 125 s on 16 vCPUs (Intel Xeon).", "searches for saddles and their ends with a learned potential, and not DFT (103 atoms): 17 s on one shared H100.", "rev-vdW-DF2 single point on a slab in our DFT code, with a search for lower electronic states (103 atoms): 741 s on 32 vCPUs (Intel Xeon).", "r²SCAN+rVV10 single point on a slab in our DFT code, with a search for lower electronic states (103 atoms): 311 s on 32 vCPUs (Intel Xeon).", "optB88-vdW single point on a slab in our DFT code, with a search for lower electronic states (103 atoms): 585 s on 32 vCPUs (Intel Xeon).", "RPBE single point on a slab in our DFT code, with a search for lower electronic states (103 atoms): 247 s on 32 vCPUs (AMD EPYC).", "rev-vdW-DF2 force constants of an adsorbate by finite differences in our DFT code, 2 runs (103 atoms): 508 to 872 s each on 16 vCPUs (AMD EPYC)."]}